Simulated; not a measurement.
{"series": "on α-cristobalite SiO₂(101) with 4.9 single silanols per nm², at a grafted M–OH: Hf(NMe₂)₄ binds at O–H and loses NMe₂ as HNMe₂", "what_changes": "the hydroxide or amide that is grafted beneath", "about": "These values are gathered from the members' own records, and the series may have further members that aren't given here. A pair of members is compared in the methods that have both. The methods disagree on it if two put it in opposite orders, each by more than any stated margin, and it's otherwise too close to tell if one is within that margin. Signs are counted likewise. A percentage is null where the mean size is within the margin. Agreement between methods doesn't show that they're right.", "quantities": [{"quantity": "the barrier from the lowest earlier minimum on the surface to the saddle, in eV"}, {"quantity": "the largest rise on the whole way from the reactants to the products, any desorption included, in eV", "methods_and_checks": ["Plane-wave PAW DFT on slabs in the DFT code, with no zero-point terms. A learned potential proposed the structures, r²SCAN+rVV10 converged them, and any other method is a single point on those. This sort of step missed our check against measurements. Against 4 measured apparent activation energies, of silanes with silica's OH and of water with Al–CH₃, with zero-point terms added, r²SCAN+rVV10 was off by 0.27 eV on average (31% of their mean size), and too low in 2. On the same structures the error was 0.26 eV (30%) in HSE06-D3(BJ), 0.28 eV (33%) in rev-vdW-DF2, 0.48 eV (56%) in RPBE. Of 5 differences over 0.3 eV between those cases, r²SCAN+rVV10 had the right sign in 3, and was off by 0.45 eV (55%) on average. One reference was measured in supercritical CO₂, and one is our slope through two measured rates. No barrier of a metal precursor, or on a nitride, was checked. As a rough test of energies, one molecule's ligand exchanges in r²SCAN+rVV10 released this share of a whole cycle's measured heat, which includes the film's condensation: 72% for Al₂O₃. RPBE has no dispersion term, so can put a state that dispersion binds, as it does a large adsorbed molecule, far too high. The methods' agreement is therefore also counted without it."], "members": [{"member": "Al(OH)₂", "note": "Its own record lists a doubt. It counts from a metastable form of the surface, which other members may not. Its largest rise ends at a product far above its lowest. In such a lowest product the bridging O usually keeps an H, and the graft can gain a further bond to the surface, which the value includes.", "r²SCAN+rVV10": 1.62, "HSE06-D3(BJ)": 1.54, "rev-vdW-DF2": 1.49, "RPBE": 0.49, "ωB97M-V": 1.63}, {"member": "B(OH)₂", "note": "Its own record lists a doubt.", "r²SCAN+rVV10": 1.59, "HSE06-D3(BJ)": 1.61, "rev-vdW-DF2": 1.63, "RPBE": 1.38, "ωB97M-V": 1.61}, {"member": "Ga(OH)₂", "note": "Its own record lists a doubt. It counts from a metastable form of the surface, which other members may not. Its largest rise ends at a product far above its lowest. In such a lowest product the bridging O usually keeps an H, and the graft can gain a further bond to the surface, which the value includes.", "r²SCAN+rVV10": 1.7, "HSE06-D3(BJ)": 1.65, "rev-vdW-DF2": 1.57, "RPBE": 0.54, "ωB97M-V": 1.76}, {"member": "Ge(OH)₃", "note": "Its own record lists a doubt.", "r²SCAN+rVV10": 0.26, "HSE06-D3(BJ)": 0.31, "rev-vdW-DF2": 0.26, "RPBE": 0.59, "ωB97M-V": 0.3}, {"member": "Hf(OH)₃", "note": "Its own record lists a doubt. Its largest rise ends at a product far above its lowest. In such a lowest product the bridging O usually keeps an H, and the graft can gain a further bond to the surface, which the value includes.", "r²SCAN+rVV10": 1.43, "HSE06-D3(BJ)": 1.32, "rev-vdW-DF2": 1.28, "RPBE": 0.36, "ωB97M-V": 1.5}, {"member": "In(OH)₂", "note": "Its own record lists a doubt. It counts from a metastable form of the surface, which other members may not. Its largest rise ends at a product far above its lowest. In such a lowest product the bridging O usually keeps an H, and the graft can gain a further bond to the surface, which the value includes.", "r²SCAN+rVV10": 1.47, "HSE06-D3(BJ)": 1.41, "rev-vdW-DF2": 1.34, "RPBE": 0.35, "ωB97M-V": 1.5}, {"member": "La(OH)₂", "note": "Its own record lists a doubt. It counts from a metastable form of the surface, which other members may not. Its largest rise ends at a product far above its lowest. In such a lowest product the bridging O usually keeps an H, and the graft can gain a further bond to the surface, which the value includes.", "r²SCAN+rVV10": 1.02, "HSE06-D3(BJ)": 0.91, "rev-vdW-DF2": 0.84, "RPBE": 0.59, "ωB97M-V": 1.08}, {"member": "Mg(OH)", "note": "Its own record lists a doubt. Its largest rise ends at a product far above its lowest. In such a lowest product the bridging O usually keeps an H, and the graft can gain a further bond to the surface, which the value includes.", "r²SCAN+rVV10": 1.26, "HSE06-D3(BJ)": 1.19, "rev-vdW-DF2": 1.13, "RPBE": 0.42, "ωB97M-V": 1.28}, {"member": "Sn(OH)₃", "note": "Its own record lists a doubt. It counts from a metastable form of the surface, which other members may not. Its largest rise ends at a product far above its lowest. In such a lowest product the bridging O usually keeps an H, and the graft can gain a further bond to the surface, which the value includes.", "r²SCAN+rVV10": 1.62, "HSE06-D3(BJ)": 1.51, "rev-vdW-DF2": 1.48, "RPBE": 0.48, "ωB97M-V": 1.66}, {"member": "Ta(OH)₄", "note": "No saddle was found. Its own record lists a doubt. Its largest rise ends at a product far above its lowest. In such a lowest product the bridging O usually keeps an H, and the graft can gain a further bond to the surface, which the value includes.", "r²SCAN+rVV10": 0.82, "HSE06-D3(BJ)": 0.72, "rev-vdW-DF2": 0.7, "RPBE": 0.0, "ωB97M-V": 0.85}, {"member": "Y(OH)₂", "note": "Its own record lists a doubt. A ligand on its prepared surface had gained or lost an atom. In such a lowest product the bridging O usually keeps an H, and the graft can gain a further bond to the surface, which the value includes.", "r²SCAN+rVV10": 0.23, "HSE06-D3(BJ)": 0.25, "rev-vdW-DF2": 0.19, "RPBE": 0.32, "ωB97M-V": 0.35}, {"member": "Zn(OH)", "note": "Its own record lists a doubt. It counts from a metastable form of the surface, which other members may not. Its largest rise ends at a product far above its lowest. In such a lowest product the bridging O usually keeps an H, and the graft can gain a further bond to the surface, which the value includes.", "r²SCAN+rVV10": 1.31, "HSE06-D3(BJ)": 1.24, "rev-vdW-DF2": 1.16, "RPBE": 0.31, "ωB97M-V": 1.36}, {"member": "Zr(OH)₃", "note": "Its own record lists a doubt. Its largest rise ends at a product far above its lowest. In such a lowest product the bridging O usually keeps an H, and the graft can gain a further bond to the surface, which the value includes.", "r²SCAN+rVV10": 1.47, "HSE06-D3(BJ)": 1.41, "rev-vdW-DF2": 1.33, "RPBE": 0.37, "ωB97M-V": 1.58}], "agreement": {"margin": 0.03, "all methods but RPBE": {"on_each_member's_sign": {"agree": 13, "disagree": 0}, "on_each_pair's_order": {"agree": 69, "disagree": 3, "too_close_to_tell": 6}}, "all methods": {"on_each_member's_sign": {"agree": 12, "disagree": 0, "too_close_to_tell": 1}, "on_each_pair's_order": {"agree": 44, "disagree": 25, "too_close_to_tell": 9}}, "HSE06-D3(BJ) against r²SCAN+rVV10": {"on_each_member's_sign": {"agree": 13, "disagree": 0}, "on_each_pair's_order": {"agree": 73, "disagree": 0, "too_close_to_tell": 5}, "mean_difference": -0.0562, "mean_absolute_difference_as_percent_of_the_mean_size": 5.8, "mean_absolute_difference_in_changes_between_members_as_percent_of_their_mean_size": 11.0}, "rev-vdW-DF2 against r²SCAN+rVV10": {"on_each_member's_sign": {"agree": 13, "disagree": 0}, "on_each_pair's_order": {"agree": 71, "disagree": 1, "too_close_to_tell": 6}, "mean_difference": -0.108, "mean_absolute_difference_as_percent_of_the_mean_size": 9.4, "mean_absolute_difference_in_changes_between_members_as_percent_of_their_mean_size": 12.3}, "ωB97M-V against r²SCAN+rVV10": {"on_each_member's_sign": {"agree": 13, "disagree": 0}, "on_each_pair's_order": {"agree": 71, "disagree": 0, "too_close_to_tell": 7}, "mean_difference": 0.0508, "mean_absolute_difference_as_percent_of_the_mean_size": 4.2, "mean_absolute_difference_in_changes_between_members_as_percent_of_their_mean_size": 7.0}, "RPBE against r²SCAN+rVV10": {"on_each_member's_sign": {"agree": 12, "disagree": 0, "too_close_to_tell": 1}, "on_each_pair's_order": {"agree": 45, "disagree": 23, "too_close_to_tell": 10}, "mean_difference": -0.738, "mean_absolute_difference_as_percent_of_the_mean_size": 66.1, "mean_absolute_difference_in_changes_between_members_as_percent_of_their_mean_size": 102.5}}}, {"quantity": "the saddle's energy from the gas, in eV"}, {"quantity": "the adsorption energy, in eV"}, {"quantity": "the reaction energy, in eV"}]}